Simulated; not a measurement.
{"material": "amorphous SiO₂/largely crystalline HfO₂ with an oxide layer of 50% Gd and 50% La", "family": "dipole layers between amorphous silica and largely crystalline hafnia", "design": {"dopant": "La", "codopant": "Gd", "share": 50}, "added_cations_1e14_per_cm2": {"Gd": 3.63, "La": 3.63}, "method": "Learned potentials made this structure. NEP89 quenched the two films, and PET-MAD relaxed them, and then, with every mass set to 25 u, melted the middle of the stack at 5000 K, held it at 3200 K for 4.5 ps, cooled it to 1400 K in 9 ps and then to 100 K, and relaxed it. r²SCAN in VASP at 420 eV (PAW, Γ point, dipole correction) then relaxed it for up to 12 steps, towards 0.12 eV/Å. Atoms tagged 0 stayed where the potentials put them, and those tagged 2 moved as one body. A threshold shift is the vacuum step of a blank, which is the same stack with a layer of HfO₂, less this stack's. The learned potential is poor for open 4f shells, so it melted Y in place of Gd, and only the DFT relaxation tells the two apart. There Gd is trivalent, with its 4f electrons held in the core, so their levels are left out of the gap. Our DFT code has no PAW file of Eu, Gd or Yb with 4f in the core, so VASP calculated these cells. The undoped ones are our DFT code's.", "check_against_measurements": "This method missed its check: for six elements, differences between mean shifts were 0.32 V off, where 0.25 was allowed and predicting no change gives 0.44. That supports a large change's direction, and not its size. The other quantities are unchecked. Measured with Gd alone, in other stacks: about −0.35 V from a cap of unknown dose, though +0.11 V without the gate's silicon overlayer (Caraveo-Frescas et al., Applied Physics Letters, 2012).", "limits": "There is no silicon channel, gate metal or fixed charge, and the layer was put at the interface by hand. The potentials have no explicit long-range electrostatics. PET-MAD's energies favour large dipoles more than r²SCAN's do, so it probably exaggerates differences between layers. The slab's free faces can set its gap. The melt's height is fixed by an assumed volume for each oxide, which the added thickness mostly repeats.", "note": "This is one small glass. Its step scatters from glass to glass by 0.6 to 1.2 V, depending on the layer, so only the mean of many is a prediction. A state's shares are of its weight inside VASP's PAW spheres, and another division would give other shares.", "zero_of_the_shifts": "The blank only adds HfO₂ to HfO₂, which should shift nothing, yet its vacuum step lies 0.26 ± 0.05 V from that of the stack with no layer, for an unknown cause. So the zero of these shifts is unsure by about that much, and those from the blank were mostly more negative than the measured ones.", "threshold_shift_of_all_cells_V": {"mean": -0.617, "standard_error": 0.077, "cells": 128, "mean_from_the_stack_with_no_layer": -0.352}, "r2SCAN": {"vacuum_step_hafnia_less_silica_eV": -0.284, "slab_gap_eV": 3.899, "highest_filled_state_shares": {"Si": 0.0, "O": 0.91, "Hf": 0.05, "Gd": 0.02, "La": 0.02}, "lowest_empty_state_shares": {"Si": 0.43, "O": 0.51, "Hf": 0.0, "Gd": 0.01, "La": 0.04}, "threshold_shift_V": -0.677, "largest_force_left_eV_per_angstrom": 0.109, "dopants": {"Gd": {"effective_coordination_number": 5.49, "oxygen_bond_angstrom": 2.281, "share_of_its_oxygens_on_Si": 0.53, "share_of_its_oxygens_on_Hf": 0.47}, "La": {"effective_coordination_number": 5.24, "oxygen_bond_angstrom": 2.395, "share_of_its_oxygens_on_Si": 0.22, "share_of_its_oxygens_on_Hf": 0.74}}, "Si_O_Si_bridges": 43, "oxygens_on_one_Si": 10, "O_O_bonds": 0}, "structure_from_the_learned_potentials": {"cell_angstrom": [10.5, 10.5, 29.0], "elements": "Si O Si O O Si Si O Si O O O O Si O Si O O O O Si O Si O O Si Si Si O O O O Si O O Si O O O Si O O O Si O Si O O O O O O O Si Si O O O O O O O Si Si Si O Si O O Si O O Hf Hf Hf Hf Hf O O O Hf Hf O Hf Hf O O O O O O Hf O O O O O O Hf Hf O Hf O O O O O O Hf O O O Hf O Hf O Hf Hf O O O O O Hf O Hf O O O O O Hf Hf O Hf Hf O O O O O O O O Gd O Gd Gd O O O O O O O O La La O Gd La O La O", "tags": "11110010100100000000010111100001010100101010001010110011000111111111001122212222211122112112121211111212111212122212112122121212122112212111212211111111111111111111", "positions_angstrom": [[8.024, 5.375, 8.26], [10.226, 2.377, 14.038], [3.34, 9.554, 13.722], [7.073, 7.885, 14.019], [0.617, 8.298, 5.57], [5.634, 7.336, 8.251], [0.266, 0.968, 13.456], [6.863, 6.361, 8.7], [5.572, 7.322, 13.686], [8.092, 10.269, 7.646], [0.619, 5.64, 5.706], [4.853, 7.507, 9.675], [3.835, 1.949, 5.08], [0.667, 4.243, 6.536], [4.625, 6.351, 7.425], [8.202, 0.136, 6.052], [4.425, 3.103, 7.321], [7.179, 9.641, 5.24], [0.771, 4.534, 8.134], [8.822, 2.155, 8.281], [4.677, 1.736, 8.16], [9.118, 5.092, 9.502], [8.435, 2.931, 6.914], [1.79, 8.934, 9.874], [2.95, 9.201, 12.204], [6.89, 2.93, 12.634], [4.432, 3.27, 10.859], [1.352, 7.004, 6.166], [7.817, 1.752, 5.929], [5.42, 7.312, 5.078], [9.778, 3.491, 6.214], [5.204, 6.847, 12.171], [3.579, 0.453, 5.723], [8.258, 2.298, 11.939], [2.006, 3.444, 6.103], [4.299, 6.484, 10.856], [9.753, 10.49, 5.572], [1.272, 7.04, 7.8], [4.283, 4.878, 10.514], [5.799, 8.831, 5.645], [6.268, 1.999, 13.741], [2.869, 7.014, 5.618], [2.275, 9.401, 14.859], [7.788, 0.97, 8.695], [6.238, 1.427, 8.484], [0.658, 9.84, 6.068], [9.175, 6.125, 7.359], [2.009, 0.063, 5.513], [10.202, 7.459, 9.368], [0.725, 9.852, 7.677], [8.135, 0.398, 10.148], [0.563, 8.044, 12.135], [3.978, 0.544, 7.301], [3.627, 3.347, 5.926], [3.268, 1.938, 13.499], [4.103, 2.222, 9.638], [5.976, 8.555, 7.238], [4.214, 4.76, 5.327], [7.401, 4.099, 7.437], [3.378, 2.83, 14.808], [2.735, 6.832, 11.138], [5.974, 3.132, 11.308], [1.928, 8.246, 11.381], [10.3, 5.931, 8.574], [8.591, 0.726, 11.66], [10.267, 10.192, 14.334], [0.812, 8.486, 8.698], [1.844, 1.197, 13.232], [4.566, 9.791, 5.162], [4.319, 6.324, 5.822], [7.888, 10.171, 12.653], [3.528, 2.816, 12.137], [6.732, 4.384, 22.39], [9.319, 2.63, 23.488], [4.069, 9.633, 23.481], [2.386, 4.464, 18.668], [9.321, 9.63, 23.486], [8.172, 0.884, 23.914], [5.323, 6.131, 21.905], [2.601, 6.132, 22.101], [1.485, 4.384, 22.392], [5.113, 6.134, 19.774], [6.449, 4.407, 20.206], [10.293, 2.595, 19.769], [9.318, 6.129, 23.488], [5.363, 4.386, 23.865], [6.41, 7.823, 20.211], [3.911, 9.311, 18.125], [0.113, 7.885, 23.854], [1.074, 6.13, 18.498], [3.894, 3.069, 18.034], [1.486, 7.884, 22.384], [9.917, 4.82, 15.19], [8.171, 4.384, 23.916], [1.279, 9.484, 18.225], [0.112, 4.379, 23.862], [6.924, 4.249, 16.357], [1.186, 0.866, 20.217], [2.506, 7.814, 18.568], [5.05, 2.837, 19.771], [3.858, 4.457, 20.152], [6.734, 7.878, 22.386], [6.423, 6.019, 18.218], [2.598, 2.635, 22.104], [6.735, 10.062, 18.874], [10.192, 0.668, 11.926], [1.763, 4.622, 16.564], [0.074, 2.626, 21.906], [7.636, 4.309, 18.28], [7.853, 6.129, 22.094], [6.638, 2.455, 18.567], [5.32, 2.641, 21.905], [6.736, 0.883, 22.386], [2.598, 9.634, 22.093], [10.376, 9.697, 19.696], [5.362, 0.885, 23.853], [7.938, 0.906, 17.91], [5.063, 9.457, 19.789], [8.172, 7.876, 23.914], [9.118, 4.342, 19.837], [7.848, 2.635, 22.1], [2.922, 7.887, 23.911], [9.121, 0.92, 19.791], [4.069, 2.635, 23.491], [1.212, 7.941, 20.264], [1.483, 0.883, 22.387], [3.88, 7.754, 20.114], [2.922, 0.882, 23.912], [9.204, 7.912, 19.74], [0.071, 9.634, 21.901], [5.363, 7.884, 23.857], [0.646, 9.41, 16.116], [0.31, 6.146, 16.493], [2.922, 4.386, 23.922], [4.07, 6.134, 23.49], [10.149, 6.122, 19.877], [5.321, 9.629, 21.898], [1.673, 7.637, 16.587], [1.138, 4.384, 20.322], [1.192, 2.787, 18.342], [0.078, 6.128, 21.907], [9.124, 5.918, 17.734], [0.112, 0.878, 23.86], [7.845, 9.63, 22.104], [9.316, 8.359, 13.338], [9.116, 2.686, 17.723], [6.4, 10.447, 14.298], [7.787, 5.663, 14.894], [4.701, 8.665, 14.079], [9.366, 9.823, 17.752], [1.12, 0.881, 16.364], [4.444, 0.924, 19.924], [3.685, 6.06, 18.13], [9.109, 6.25, 13.105], [9.763, 7.775, 15.57], [7.248, 0.232, 16.189], [9.824, 4.359, 12.647], [2.692, 0.9, 18.089], [7.505, 4.286, 13.234], [0.298, 2.897, 16.175], [7.719, 8.032, 17.997], [5.413, 6.079, 14.694], [4.542, 4.405, 16.06], [4.145, 0.513, 13.688]]}, "structure_after_r2SCAN": {"cell_angstrom": [10.5, 10.5, 29.0], "elements": "Si O Si O O Si Si O Si O O O O Si O Si O O O O Si O Si O O Si Si Si O O O O Si O O Si O O O Si O O O Si O Si O O O O O O O Si Si O O O O O O O Si Si Si O Si O O Si O O Hf Hf Hf Hf Hf O O O Hf Hf O Hf Hf O O O O O O Hf O O O O O O Hf Hf O Hf O O O O O O Hf O O O Hf O Hf O Hf Hf O O O O O Hf O Hf O O O O O Hf Hf O Hf Hf O O O O O O O O Gd O Gd Gd O O O O O O O O La La O Gd La O La O", "tags": "11110010100100000000010111100001010100101010001010110011000111111111001122212222211122112112121211111212111212122212112122121212122112212111212211111111111111111111", "positions_angstrom": [[8.02, 5.378, 8.258], [10.19, 2.423, 13.892], [3.32, 9.582, 13.668], [7.042, 7.905, 13.91], [0.617, 8.298, 5.57], [5.634, 7.336, 8.251], [0.254, 1.006, 13.36], [6.863, 6.361, 8.7], [5.538, 7.345, 13.632], [8.092, 10.269, 7.646], [0.619, 5.64, 5.706], [4.843, 7.53, 9.654], [3.835, 1.949, 5.08], [0.667, 4.243, 6.536], [4.625, 6.351, 7.425], [8.202, 0.136, 6.052], [4.425, 3.103, 7.321], [7.179, 9.641, 5.24], [0.771, 4.534, 8.134], [8.822, 2.155, 8.281], [4.677, 1.736, 8.16], [9.118, 5.097, 9.493], [8.435, 2.931, 6.914], [1.846, 8.956, 9.816], [3.034, 9.265, 12.112], [6.878, 2.989, 12.522], [4.426, 3.301, 10.801], [1.352, 7.004, 6.166], [7.817, 1.752, 5.929], [5.42, 7.312, 5.078], [9.778, 3.491, 6.214], [5.177, 6.842, 12.124], [3.579, 0.453, 5.723], [8.237, 2.332, 11.826], [2.006, 3.444, 6.103], [4.275, 6.495, 10.82], [9.753, 10.49, 5.572], [1.272, 7.04, 7.8], [4.215, 4.898, 10.439], [5.799, 8.831, 5.645], [6.211, 2.046, 13.592], [2.869, 7.014, 5.618], [2.185, 9.397, 14.718], [7.788, 0.97, 8.695], [6.238, 1.427, 8.484], [0.658, 9.84, 6.068], [9.171, 6.133, 7.354], [2.009, 0.063, 5.513], [10.21, 7.466, 9.363], [0.725, 9.852, 7.677], [8.135, 0.362, 10.118], [0.608, 8.162, 12.078], [3.978, 0.544, 7.301], [3.627, 3.347, 5.926], [3.246, 1.976, 13.45], [4.078, 2.219, 9.615], [5.976, 8.555, 7.238], [4.214, 4.76, 5.327], [7.401, 4.099, 7.437], [3.304, 2.907, 14.73], [2.72, 6.864, 11.104], [5.989, 3.222, 11.179], [1.978, 8.313, 11.34], [10.302, 5.942, 8.571], [8.587, 0.758, 11.61], [10.234, 10.26, 14.262], [0.825, 8.494, 8.696], [1.828, 1.248, 13.127], [4.566, 9.791, 5.162], [4.319, 6.324, 5.822], [7.874, 10.229, 12.607], [3.568, 2.838, 12.095], [6.644, 4.429, 22.231], [9.232, 2.676, 23.33], [3.981, 9.678, 23.322], [2.329, 4.518, 18.55], [9.234, 9.676, 23.327], [8.085, 0.929, 23.755], [5.235, 6.177, 21.746], [2.514, 6.178, 21.942], [1.398, 4.429, 22.233], [5.048, 6.181, 19.629], [6.378, 4.463, 20.059], [10.227, 2.639, 19.627], [9.231, 6.175, 23.329], [5.276, 4.432, 23.706], [6.34, 7.858, 20.056], [3.861, 9.351, 17.99], [0.025, 7.931, 23.696], [1.018, 6.18, 18.365], [3.847, 3.113, 17.922], [1.398, 7.929, 22.226], [9.951, 4.896, 15.03], [8.084, 4.429, 23.757], [1.23, 9.515, 18.102], [0.024, 4.424, 23.703], [6.91, 4.24, 16.248], [1.114, 0.909, 20.069], [2.456, 7.861, 18.438], [4.999, 2.886, 19.635], [3.795, 4.505, 20.017], [6.647, 7.924, 22.227], [6.361, 6.05, 18.065], [2.511, 2.681, 21.946], [6.701, 10.102, 18.772], [10.19, 0.683, 11.832], [1.739, 4.688, 16.461], [-0.014, 2.671, 21.747], [7.585, 4.354, 18.157], [7.766, 6.175, 21.936], [6.611, 2.494, 18.474], [5.232, 2.687, 21.746], [6.648, 0.929, 22.228], [2.511, 9.679, 21.934], [10.322, 9.732, 19.557], [5.274, 0.93, 23.694], [7.896, 0.955, 17.833], [5.012, 9.499, 19.644], [8.085, 7.922, 23.755], [9.062, 4.391, 19.693], [7.76, 2.68, 21.941], [2.834, 7.932, 23.753], [9.066, 0.957, 19.669], [3.982, 2.68, 23.332], [1.154, 7.982, 20.124], [1.395, 0.928, 22.228], [3.821, 7.8, 19.969], [2.834, 0.927, 23.753], [9.172, 7.942, 19.58], [-0.017, 9.68, 21.742], [5.275, 7.929, 23.698], [0.59, 9.453, 16.024], [0.289, 6.196, 16.369], [2.834, 4.432, 23.763], [3.983, 6.179, 23.332], [10.098, 6.153, 19.742], [5.234, 9.674, 21.739], [1.628, 7.686, 16.468], [1.066, 4.444, 20.179], [1.148, 2.846, 18.228], [-0.01, 6.174, 21.749], [9.06, 5.93, 17.549], [0.025, 0.924, 23.701], [7.757, 9.676, 21.945], [9.293, 8.409, 13.232], [9.082, 2.719, 17.626], [6.358, 10.482, 14.228], [7.821, 5.716, 14.827], [4.66, 8.677, 14.042], [9.33, 9.879, 17.632], [1.102, 0.902, 16.241], [4.416, 0.964, 19.771], [3.628, 6.104, 18.001], [9.115, 6.286, 12.947], [9.703, 7.817, 15.47], [7.201, 0.258, 16.13], [9.803, 4.391, 12.475], [2.635, 0.945, 18.002], [7.488, 4.336, 13.135], [0.286, 2.946, 16.05], [7.673, 8.079, 17.872], [5.378, 6.107, 14.634], [4.514, 4.455, 15.989], [4.099, 0.552, 13.708]]}, "run_times": ["melt and quench of 2 cells with the learned potential PET-MAD, 64 runs (164 atoms): 2,233 to 5,214 s each on 4 vCPUs (AMD EPYC, Intel Xeon).", "r²SCAN relaxation in VASP, 128 runs (164 atoms): 1,324 to 6,794 s each on 16 vCPUs (AMD EPYC, Intel Xeon).", "HSE06 single point in VASP, 4 runs (164 atoms): 1,535 to 2,508 s each on 16 vCPUs (AMD EPYC)."]}